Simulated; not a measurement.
{"material": "monolayer Bi₂Te₃ on PdTe₂", "family": "contacts to monolayer semiconductors", "design": {"channel": "Bi2Te3", "contact": "PdTe2", "face": null}, "system": "monolayer Bi₂Te₃ on PdTe₂", "channel": "Bi₂Te₃", "contact": "PdTe₂", "contact_structure": "1T", "contact_face": "(0001)", "method": "One unstrained sheet on a slab of the contact, relaxed in r²SCAN+rVV10 by our DFT code, with 0.1 eV of Gaussian smearing, from a structure that the learned potential PET-MAD had chosen and relaxed. The Fermi level and the electrostatic potential are from r²SCAN+rVV10 single points in our DFT code. The work of separation is from r²SCAN+rVV10 single points on the whole and its two parts, in our DFT code. The free sheet's HSE06 band edges, from our DFT code, with spin–orbit shifts from HSE06 runs with and without the coupling in our DFT code, are placed by the electrostatic potential at the sheet's innermost atoms. The values are the cells' weighted mean. The check against measurements used spin–orbit shifts from r²SCAN+rVV10 in VASP, and wasn't repeated with the shifts that are used here.", "check_against_measurements": {"summary": "Against published spectra of 18 monolayers on clean conductors (such as those of Bruix et al.), hole barriers were 0.20 eV off (root mean square, and 0.64 at worst), and the change from one channel to another 0.13 eV off, while three monolayer transistors' electron barriers (Xing et al. and Liu et al.) were 0.16 to 0.63 eV under the calculated ones. The change from one contact to another is much less sure: in those spectra it was 0.23 eV off, no better than predicting no change (0.20), and in devices, mostly of thicker flakes that were calculated as one sheet, it was 0.34 eV off against 0.42, a gain that rests on one laboratory's series, with only 5 of 14 large calculated changes measured at half their size or more. One more measured contact gave no result, as its relaxation didn't settle. A later comparison, with one spectrum each of MoSSe, WSSe, PtTe₂, phosphorene, arsenene and PbI₂ (such as that of Sakano et al.), was worse: their hole barriers were 0.38 eV off (0.73 for phosphorene), and a change of channel 0.41 eV, against 0.73 for predicting none. Beyond those, only the dichalcogenides of Mo and W, PtSe₂, InSe and GaSe were compared. The other properties, the metallic compounds and most of the other contacts weren't.", "properties": {"electron barrier": {"bar": "missed, with an error of 0.23 eV in a change of contact in spectra, against 0.20 for predicting no change, though it met the bar in devices and, over all the spectra, for a change of channel", "least_change_taken_as_resolved": "0.45 eV"}, "hole barrier": {"bar": "missed, with an error of 0.23 eV in a change of contact in spectra, against 0.20 for predicting no change, though it met the bar in devices and, over all the spectra, for a change of channel", "least_change_taken_as_resolved": "0.45 eV"}}, "failed": {"a barrier's change between two contacts, against spectra": "an error in a change of 0.23 eV, against a bar of 0.40 and 0.20 for predicting no change, though it beat that against devices"}}, "limits": "This is an ideal, clean and static contact to an undoped sheet, unlike a metal that is evaporated straight onto one. The free sheet's edges are moved rigidly, which leaves out the contact's screening of the gap and the mixing of their states. Barriers read from transistors can be far lower. Only pure Fe, Co and Ni have spin, and no charge density wave is looked for, though a contact's free top layer can relax into one. The sheet can shift one thin slab's work function by up to about 0.3 eV.", "caution": "Some of these results are doubtful; see the notes after them.", "definitions": "The electron barrier is the sheet's conduction edge less the Fermi level, and the hole barrier the Fermi level less its valence edge. The spacing is between the two facing planes of atoms. The work of separation parts the two without letting either relax.", "free_sheet": {"structure": "quintuple layer", "lattice_A": [4.372, 4.372], "ionisation_energy_eV": 5.577, "electron_affinity_eV": 5.139}, "values": {"electron_barrier_eV": -0.502, "hole_barrier_eV": 0.939, "work_function_of_slab_underside_eV": 4.794, "vacuum_level_change_on_adding_sheet_eV": -0.144, "rigid_work_of_separation_J_per_m2": 0.281, "spacing_between_outer_planes_A": 3.371}, "cells": [{"contact_thickness": "2 layers", "contact_strains": [0.0372, 0.0372], "area_A2": 198.65, "weight": 0.42, "values": {"electron_barrier_eV": -0.534, "hole_barrier_eV": 0.972, "work_function_of_slab_underside_eV": 4.807, "vacuum_level_change_on_adding_sheet_eV": -0.184, "rigid_work_of_separation_J_per_m2": 0.287, "spacing_between_outer_planes_A": 3.287}, "largest_force_eV_per_A": 0.027, "structure_from_learned_potential": {"cell_A": [[-0.0, 15.145, 0.0], [-13.116, -7.573, 0.0], [0.0, 0.0, 32.47]], "symbols": ["Bi", "Bi", "Te", "Te", "Te", "Bi", "Bi", "Te", "Te", "Te", "Bi", "Bi", "Te", "Te", "Te", "Bi", "Bi", "Te", "Te", "Te", "Bi", "Bi", "Te", "Te", "Te", "Bi", "Bi", "Te", "Te", "Te", "Bi", "Bi", "Te", "Te", "Te", "Bi", "Bi", "Te", "Te", "Te", "Bi", "Bi", "Te", "Te", "Te", "Bi", "Bi", "Te", "Te", "Te", "Bi", "Bi", "Te", "Te", "Te", "Bi", "Bi", "Te", "Te", "Te", "Te", "Te", "Te", "Te", "Te", "Te", "Te", "Te", "Te", "Te", "Te", "Te", "Te", "Pd", "Pd", "Pd", "Pd", "Pd", "Pd", "Pd", "Pd", "Pd", "Pd", "Pd", "Pd", "Pd", "Te", "Te", "Te", "Te", "Te", "Te", "Te", "Te", "Te", "Te", "Te", "Te", "Te", "Te", "Te", "Te", "Te", "Te", "Te", "Te", "Te", "Te", "Te", "Te", "Te", "Te", "Pd", "Pd", "Pd", "Pd", "Pd", "Pd", "Pd", "Pd", "Pd", "Pd", "Pd", "Pd", "Pd", "Te", "Te", "Te", "Te", "Te", "Te", "Te", "Te", "Te", "Te", "Te", "Te", "Te"], "positions_A": [[-18.033, 5.197, 23.732], [-17.996, 7.695, 19.586], [-15.831, 6.455, 21.69], [-18.031, 5.177, 17.835], [-18.027, 7.722, 25.453], [-13.664, 5.185, 23.75], [-13.64, 7.703, 19.595], [-11.484, 6.432, 21.689], [-13.666, 5.192, 17.852], [-13.652, 7.724, 25.47], [-15.831, 8.972, 23.736], [-15.803, 11.503, 19.631], [-13.632, 10.242, 21.656], [-15.791, 8.99, 17.871], [-15.839, 11.519, 25.448], [-18.032, 12.755, 23.728], [-18.056, 15.305, 19.632], [-15.844, 14.048, 21.64], [-18.019, 12.756, 17.933], [-18.054, 15.281, 25.445], [-11.467, 8.961, 23.735], [-11.465, 11.508, 19.554], [-9.306, 10.233, 21.621], [-11.49, 8.961, 17.838], [-11.471, 11.51, 25.446], [-13.652, 12.759, 23.726], [-13.66, 15.328, 19.593], [-11.468, 14.036, 21.614], [-13.665, 12.834, 17.856], [-13.676, 15.291, 25.451], [-15.857, 16.557, 23.734], [-15.855, 19.099, 19.6], [-13.672, 17.828, 21.682], [-15.891, 16.596, 17.881], [-15.87, 19.074, 25.467], [-7.112, 8.972, 23.725], [-7.124, 11.498, 19.555], [-4.941, 10.256, 21.647], [-7.167, 8.93, 17.862], [-7.119, 11.495, 25.443], [-9.289, 12.756, 23.715], [-9.281, 15.271, 19.55], [-7.098, 14.013, 21.617], [-9.298, 12.762, 17.787], [-9.284, 15.276, 25.443], [-11.486, 16.539, 23.732], [-11.491, 19.057, 19.595], [-9.293, 17.782, 21.644], [-11.472, 16.573, 17.831], [-11.471, 19.053, 25.467], [-7.102, 16.535, 23.724], [-7.106, 19.029, 19.623], [-4.893, 17.795, 21.643], [-7.039, 16.515, 17.845], [-7.09, 19.055, 25.446], [-9.298, 20.313, 23.735], [-9.322, 22.825, 19.598], [-7.122, 21.579, 21.642], [-9.299, 20.277, 17.873], [-9.285, 22.841, 25.454], [-0.029, -0.01, 14.615], [-1.043, 4.005, 14.599], [-4.092, 1.142, 14.594], [-7.048, -1.737, 14.676], [-10.076, -4.668, 14.665], [-1.964, 8.106, 14.577], [-5.051, 5.246, 14.513], [-8.112, 2.387, 14.617], [-11.104, -0.6, 14.673], [-2.984, 12.206, 14.614], [-5.973, 9.335, 14.595], [-9.07, 6.479, 14.587], [-12.09, 3.524, 14.619], [-1.719, 1.71, 13.311], [-2.667, 5.797, 13.292], [-5.746, 2.9, 13.303], [-8.742, 0.001, 13.394], [-11.769, -2.923, 13.382], [-3.64, 9.884, 13.308], [-6.716, 7.028, 13.291], [-9.75, 4.128, 13.319], [-12.728, 1.166, 13.343], [-4.712, -1.206, 13.344], [-7.723, -4.069, 13.382], [-10.784, 8.19, 13.335], [-0.658, 12.812, 13.313], [-2.369, -0.627, 12.034], [-3.382, 3.462, 12.015], [-6.397, 0.54, 12.07], [-9.413, -2.328, 12.119], [-12.48, -5.23, 12.062], [-4.336, 7.569, 12.01], [-7.401, 4.69, 12.019], [-10.38, 1.772, 12.075], [-0.292, 6.409, 12.062], [-5.364, 11.612, 12.065], [-8.429, 8.778, 12.056], [-11.438, 5.868, 12.033], [-1.282, 10.477, 12.033], [0.0, 0.0, 9.561], [-1.009, 4.078, 9.561], [-4.036, 1.165, 9.561], [-7.063, -1.748, 9.561], [-10.089, -4.66, 9.561], [-2.018, 8.155, 9.561], [-5.045, 5.243, 9.561], [-8.072, 2.33, 9.561], [-11.098, -0.582, 9.561], [-3.027, 12.233, 9.561], [-6.054, 9.32, 9.561], [-9.08, 6.408, 9.561], [-12.107, 3.495, 9.561], [-1.682, 1.748, 8.287], [-2.69, 5.825, 8.287], [-5.717, 2.913, 8.287], [-8.744, 0.0, 8.287], [-11.771, -2.913, 8.287], [-3.699, 9.903, 8.287], [-6.726, 6.99, 8.287], [-9.753, 4.078, 8.287], [-12.78, 1.165, 8.287], [-4.708, -1.165, 8.287], [-7.735, -4.078, 8.287], [-10.762, 8.155, 8.287], [-0.673, 12.815, 8.287], [-2.354, -0.582, 7.0], [-3.363, 3.495, 7.0], [-6.39, 0.582, 7.0], [-9.417, -2.33, 7.0], [-12.444, -5.243, 7.0], [-4.372, 7.573, 7.0], [-7.399, 4.66, 7.0], [-10.426, 1.748, 7.0], [-0.336, 6.408, 7.0], [-5.381, 11.65, 7.0], [-8.408, 8.738, 7.0], [-11.435, 5.825, 7.0], [-1.345, 10.485, 7.0]]}, "structure_after_dft": {"cell_A": [[-0.0, 15.145, 0.0], [-13.116, -7.573, 0.0], [0.0, 0.0, 32.47]], "symbols": ["Bi", "Bi", "Te", "Te", "Te", "Bi", "Bi", "Te", "Te", "Te", "Bi", "Bi", "Te", "Te", "Te", "Bi", "Bi", "Te", "Te", "Te", "Bi", "Bi", "Te", "Te", "Te", "Bi", "Bi", "Te", "Te", "Te", "Bi", "Bi", "Te", "Te", "Te", "Bi", "Bi", "Te", "Te", "Te", "Bi", "Bi", "Te", "Te", "Te", "Bi", "Bi", "Te", "Te", "Te", "Bi", "Bi", "Te", "Te", "Te", "Bi", "Bi", "Te", "Te", "Te", "Te", "Te", "Te", "Te", "Te", "Te", "Te", "Te", "Te", "Te", "Te", "Te", "Te", "Pd", "Pd", "Pd", "Pd", "Pd", "Pd", "Pd", "Pd", "Pd", "Pd", "Pd", "Pd", "Pd", "Te", "Te", "Te", "Te", "Te", "Te", "Te", "Te", "Te", "Te", "Te", "Te", "Te", "Te", "Te", "Te", "Te", "Te", "Te", "Te", "Te", "Te", "Te", "Te", "Te", "Te", "Pd", "Pd", "Pd", "Pd", "Pd", "Pd", "Pd", "Pd", "Pd", "Pd", "Pd", "Pd", "Pd", "Te", "Te", "Te", "Te", "Te", "Te", "Te", "Te", "Te", "Te", "Te", "Te", "Te"], "positions_A": [[-18.033, 5.198, 23.691], [-18.013, 7.703, 19.581], [-15.839, 6.455, 21.67], [-18.029, 5.179, 17.834], [-18.028, 7.717, 25.406], [-13.666, 5.187, 23.708], [-13.642, 7.705, 19.595], [-11.482, 6.43, 21.674], [-13.667, 5.189, 17.86], [-13.648, 7.72, 25.423], [-15.831, 8.972, 23.698], [-15.813, 11.502, 19.621], [-13.636, 10.242, 21.643], [-15.802, 8.982, 17.875], [-15.834, 11.514, 25.403], [-18.033, 12.756, 23.692], [-18.058, 15.301, 19.625], [-15.849, 14.042, 21.639], [-18.023, 12.755, 17.926], [-18.054, 15.283, 25.4], [-11.47, 8.961, 23.694], [-11.461, 11.502, 19.55], [-9.301, 10.231, 21.606], [-11.49, 8.956, 17.84], [-11.466, 11.508, 25.395], [-13.656, 12.762, 23.686], [-13.663, 15.311, 19.587], [-11.472, 14.03, 21.597], [-13.667, 12.812, 17.856], [-13.674, 15.291, 25.403], [-15.858, 16.56, 23.696], [-15.864, 19.096, 19.596], [-13.677, 17.82, 21.664], [-15.886, 16.581, 17.885], [-15.872, 19.078, 25.419], [-7.113, 8.971, 23.687], [-7.124, 11.506, 19.549], [-4.945, 10.25, 21.635], [-7.151, 8.933, 17.863], [-7.121, 11.497, 25.393], [-9.291, 12.758, 23.673], [-9.292, 15.27, 19.539], [-7.104, 14.015, 21.596], [-9.298, 12.756, 17.785], [-9.287, 15.272, 25.391], [-11.489, 16.544, 23.689], [-11.494, 19.052, 19.591], [-9.293, 17.78, 21.63], [-11.481, 16.568, 17.828], [-11.478, 19.048, 25.419], [-7.102, 16.539, 23.684], [-7.109, 19.033, 19.616], [-4.895, 17.797, 21.639], [-7.053, 16.526, 17.843], [-7.094, 19.048, 25.401], [-9.301, 20.315, 23.697], [-9.314, 22.833, 19.594], [-7.12, 21.574, 21.641], [-9.296, 20.286, 17.878], [-9.288, 22.838, 25.408], [-0.022, -0.015, 14.577], [-1.038, 4.016, 14.556], [-4.074, 1.148, 14.553], [-7.048, -1.739, 14.624], [-10.084, -4.671, 14.613], [-1.98, 8.121, 14.538], [-5.057, 5.247, 14.49], [-8.11, 2.378, 14.572], [-11.109, -0.592, 14.62], [-2.988, 12.219, 14.577], [-5.991, 9.333, 14.551], [-9.082, 6.46, 14.546], [-12.106, 3.519, 14.579], [-1.704, 1.716, 13.274], [-2.679, 5.806, 13.264], [-5.74, 2.901, 13.272], [-8.747, -0.001, 13.343], [-11.772, -2.921, 13.332], [-3.66, 9.898, 13.274], [-6.728, 7.016, 13.262], [-9.764, 4.11, 13.282], [-12.751, 1.168, 13.296], [-4.709, -1.192, 13.303], [-7.731, -4.069, 13.332], [-10.784, 8.176, 13.292], [-0.665, 12.814, 13.273], [-2.369, -0.62, 11.991], [-3.378, 3.466, 11.991], [-6.401, 0.545, 12.03], [-9.42, -2.327, 12.062], [-12.474, -5.232, 12.016], [-4.351, 7.575, 11.991], [-7.412, 4.679, 11.995], [-10.395, 1.762, 12.03], [-0.306, 6.408, 12.025], [-5.376, 11.625, 12.024], [-8.434, 8.772, 12.017], [-11.445, 5.857, 11.99], [-1.301, 10.484, 11.993], [0.0, 0.0, 9.635], [-1.009, 4.078, 9.635], [-4.036, 1.165, 9.635], [-7.063, -1.748, 9.635], [-10.089, -4.66, 9.635], [-2.018, 8.155, 9.635], [-5.045, 5.243, 9.635], [-8.072, 2.33, 9.635], [-11.098, -0.582, 9.635], [-3.027, 12.233, 9.635], [-6.054, 9.32, 9.635], [-9.08, 6.408, 9.635], [-12.107, 3.495, 9.635], [-1.682, 1.748, 8.359], [-2.69, 5.825, 8.359], [-5.717, 2.913, 8.359], [-8.744, 0.0, 8.359], [-11.771, -2.913, 8.359], [-3.699, 9.903, 8.359], [-6.726, 6.99, 8.359], [-9.753, 4.078, 8.359], [-12.78, 1.165, 8.359], [-4.708, -1.165, 8.359], [-7.735, -4.078, 8.359], [-10.762, 8.155, 8.359], [-0.673, 12.815, 8.359], [-2.354, -0.582, 7.077], [-3.363, 3.495, 7.077], [-6.39, 0.582, 7.077], [-9.417, -2.33, 7.077], [-12.444, -5.243, 7.077], [-4.372, 7.573, 7.077], [-7.399, 4.66, 7.077], [-10.426, 1.748, 7.077], [-0.336, 6.408, 7.077], [-5.381, 11.65, 7.077], [-8.408, 8.738, 7.077], [-11.435, 5.825, 7.077], [-1.345, 10.485, 7.077]]}}, {"contact_thickness": "2 layers", "contact_strains": [-0.0269, -0.0269], "area_A2": 215.2, "weight": 0.58, "values": {"electron_barrier_eV": -0.478, "hole_barrier_eV": 0.915, "work_function_of_slab_underside_eV": 4.784, "vacuum_level_change_on_adding_sheet_eV": -0.115, "rigid_work_of_separation_J_per_m2": 0.276, "spacing_between_outer_planes_A": 3.432}, "largest_force_eV_per_A": 0.023, "structure_from_learned_potential": {"cell_A": [[-4.372, 15.145, 0.0], [-10.93, -11.359, 0.0], [0.0, 0.0, 33.406]], "symbols": ["Bi", "Bi", "Te", "Te", "Te", "Bi", "Bi", "Te", "Te", "Te", "Bi", "Bi", "Te", "Te", "Te", "Bi", "Bi", "Te", "Te", "Te", "Bi", "Bi", "Te", "Te", "Te", "Bi", "Bi", "Te", "Te", "Te", "Bi", "Bi", "Te", "Te", "Te", "Bi", "Bi", "Te", "Te", "Te", "Bi", "Bi", "Te", "Te", "Te", "Bi", "Bi", "Te", "Te", "Te", "Bi", "Bi", "Te", "Te", "Te", "Bi", "Bi", "Te", "Te", "Te", "Bi", "Bi", "Te", "Te", "Te", "Te", "Te", "Te", "Te", "Te", "Te", "Te", "Te", "Te", "Te", "Te", "Te", "Te", "Te", "Te", "Te", "Pd", "Pd", "Pd", "Pd", "Pd", "Pd", "Pd", "Pd", "Pd", "Pd", "Pd", "Pd", "Pd", "Pd", "Pd", "Pd", "Te", "Te", "Te", "Te", "Te", "Te", "Te", "Te", "Te", "Te", "Te", "Te", "Te", "Te", "Te", "Te", "Te", "Te", "Te", "Te", "Te", "Te", "Te", "Te", "Te", "Te", "Te", "Te", "Te", "Te", "Te", "Te", "Pd", "Pd", "Pd", "Pd", "Pd", "Pd", "Pd", "Pd", "Pd", "Pd", "Pd", "Pd", "Pd", "Pd", "Pd", "Pd", "Te", "Te", "Te", "Te", "Te", "Te", "Te", "Te", "Te", "Te", "Te", "Te", "Te", "Te", "Te", "Te"], "positions_A": [[-12.352, 4.75, 24.673], [-12.359, 7.25, 20.534], [-10.165, 6.009, 22.588], [-12.354, 4.751, 18.781], [-12.342, 7.283, 26.403], [-14.528, 8.534, 24.673], [-14.525, 11.061, 20.513], [-12.372, 9.794, 22.598], [-14.521, 8.53, 18.776], [-14.533, 11.076, 26.4], [-16.701, 12.323, 24.673], [-16.704, 14.893, 20.512], [-14.538, 13.601, 22.562], [-16.695, 12.38, 18.797], [-16.712, 14.86, 26.393], [-10.17, 8.533, 24.674], [-10.196, 11.042, 20.534], [-7.989, 9.798, 22.559], [-10.181, 8.477, 18.821], [-10.165, 11.071, 26.391], [-12.346, 12.327, 24.67], [-12.352, 14.851, 20.482], [-10.176, 13.585, 22.56], [-12.382, 12.311, 18.762], [-12.348, 14.855, 26.392], [-14.528, 16.111, 24.669], [-14.522, 18.628, 20.5], [-12.331, 17.372, 22.557], [-14.521, 16.142, 18.734], [-14.524, 18.637, 26.396], [-7.979, 12.338, 24.672], [-7.989, 14.867, 20.521], [-5.789, 13.617, 22.594], [-8.036, 12.325, 18.826], [-7.98, 14.85, 26.396], [-10.16, 16.116, 24.668], [-10.124, 18.62, 20.511], [-7.953, 17.369, 22.601], [-10.156, 16.096, 18.754], [-10.162, 18.632, 26.394], [-12.35, 19.886, 24.672], [-12.34, 22.386, 20.558], [-10.136, 21.146, 22.568], [-12.291, 19.863, 18.785], [-12.343, 22.424, 26.388], [-3.596, 12.335, 24.675], [-3.617, 14.886, 20.533], [-1.409, 13.622, 22.579], [-3.63, 12.4, 18.813], [-3.598, 14.852, 26.402], [-5.787, 16.123, 24.672], [-5.762, 18.643, 20.525], [-3.602, 17.386, 22.638], [-5.805, 16.144, 18.782], [-5.79, 18.64, 26.406], [-7.963, 19.892, 24.673], [-7.924, 22.432, 20.564], [-5.772, 21.155, 22.612], [-7.91, 19.913, 18.801], [-7.974, 22.429, 26.392], [-10.155, 23.681, 24.674], [-10.172, 26.242, 20.569], [-7.961, 24.974, 22.562], [-10.132, 23.695, 18.886], [-10.16, 26.213, 26.387], [-3.257, 11.279, 15.38], [-6.031, 8.512, 15.297], [-2.233, 7.51, 15.397], [-8.782, 5.739, 15.397], [-4.981, 4.733, 15.405], [-1.112, 3.765, 15.462], [-11.479, 2.831, 15.466], [-7.669, 1.909, 15.485], [-3.792, 0.941, 15.456], [0.047, -0.034, 15.442], [-10.381, -0.996, 15.477], [-6.503, -1.875, 15.458], [-2.655, -2.858, 15.356], [-9.286, -4.733, 15.458], [-5.425, -5.617, 15.368], [-8.193, -8.481, 15.453], [-3.813, 9.109, 13.906], [-6.591, 6.288, 13.916], [-2.761, 5.307, 13.981], [-9.294, 3.478, 14.024], [-5.475, 2.488, 14.022], [-1.61, 1.551, 14.016], [-11.982, 0.613, 14.016], [-8.193, -0.316, 14.053], [-4.337, -1.259, 13.993], [-4.847, 12.923, 13.949], [-10.944, -3.179, 14.014], [-7.117, -4.06, 13.996], [-7.639, 10.119, 13.879], [-9.854, -6.934, 14.02], [-10.404, 7.307, 13.965], [-13.082, 4.432, 14.018], [-12.532, -1.58, 12.562], [-4.376, 6.88, 12.521], [-11.502, -5.384, 12.586], [-7.113, 4.042, 12.567], [-3.282, 3.084, 12.586], [-10.362, -9.149, 12.597], [-9.805, 1.264, 12.61], [-6.017, 0.29, 12.602], [-2.142, -0.64, 12.569], [-13.579, 2.226, 12.576], [-8.774, -2.497, 12.6], [-4.945, -3.432, 12.539], [-5.421, 10.735, 12.498], [-7.695, -6.264, 12.575], [-8.224, 7.891, 12.506], [-10.913, 5.07, 12.584], [-3.279, 11.359, 9.859], [-6.012, 8.519, 9.859], [-2.186, 7.573, 9.859], [-8.744, 5.68, 9.859], [-4.919, 4.733, 9.859], [-1.093, 3.786, 9.859], [-11.477, 2.84, 9.859], [-7.651, 1.893, 9.859], [-3.826, 0.947, 9.859], [0.0, 0.0, 9.859], [-10.384, -0.947, 9.859], [-6.558, -1.893, 9.859], [-2.732, -2.84, 9.859], [-9.291, -4.733, 9.859], [-5.465, -5.68, 9.859], [-8.198, -8.519, 9.859], [-3.826, 9.15, 8.447], [-6.558, 6.31, 8.447], [-2.732, 5.364, 8.447], [-9.291, 3.471, 8.447], [-5.465, 2.524, 8.447], [-1.64, 1.578, 8.447], [-12.023, 0.631, 8.447], [-8.198, -0.316, 8.447], [-4.372, -1.262, 8.447], [-4.919, 12.937, 8.447], [-10.93, -3.155, 8.447], [-7.105, -4.102, 8.447], [-7.651, 10.097, 8.447], [-9.837, -6.942, 8.447], [-10.384, 7.257, 8.447], [-13.116, 4.417, 8.447], [-12.57, -1.578, 7.0], [-4.372, 6.942, 7.0], [-11.477, -5.364, 7.0], [-7.105, 4.102, 7.0], [-3.279, 3.155, 7.0], [-10.384, -9.15, 7.0], [-9.837, 1.262, 7.0], [-6.012, 0.316, 7.0], [-2.186, -0.631, 7.0], [-13.663, 2.209, 7.0], [-8.744, -2.524, 7.0], [-4.919, -3.471, 7.0], [-5.465, 10.728, 7.0], [-7.651, -6.31, 7.0], [-8.198, 7.888, 7.0], [-10.93, 5.048, 7.0]]}, "structure_after_dft": {"cell_A": [[-4.372, 15.145, 0.0], [-10.93, -11.359, 0.0], [0.0, 0.0, 33.406]], "symbols": ["Bi", "Bi", "Te", "Te", "Te", "Bi", "Bi", "Te", "Te", "Te", "Bi", "Bi", "Te", "Te", "Te", "Bi", "Bi", "Te", "Te", "Te", "Bi", "Bi", "Te", "Te", "Te", "Bi", "Bi", "Te", "Te", "Te", "Bi", "Bi", "Te", "Te", "Te", "Bi", "Bi", "Te", "Te", "Te", "Bi", "Bi", "Te", "Te", "Te", "Bi", "Bi", "Te", "Te", "Te", "Bi", "Bi", "Te", "Te", "Te", "Bi", "Bi", "Te", "Te", "Te", "Bi", "Bi", "Te", "Te", "Te", "Te", "Te", "Te", "Te", "Te", "Te", "Te", "Te", "Te", "Te", "Te", "Te", "Te", "Te", "Te", "Te", "Pd", "Pd", "Pd", "Pd", "Pd", "Pd", "Pd", "Pd", "Pd", "Pd", "Pd", "Pd", "Pd", "Pd", "Pd", "Pd", "Te", "Te", "Te", "Te", "Te", "Te", "Te", "Te", "Te", "Te", "Te", "Te", "Te", "Te", "Te", "Te", "Te", "Te", "Te", "Te", "Te", "Te", "Te", "Te", "Te", "Te", "Te", "Te", "Te", "Te", "Te", "Te", "Pd", "Pd", "Pd", "Pd", "Pd", "Pd", "Pd", "Pd", "Pd", "Pd", "Pd", "Pd", "Pd", "Pd", "Pd", "Pd", "Te", "Te", "Te", "Te", "Te", "Te", "Te", "Te", "Te", "Te", "Te", "Te", "Te", "Te", "Te", "Te"], "positions_A": [[-12.342, 4.761, 24.636], [-12.35, 7.263, 20.527], [-10.153, 6.012, 22.572], [-12.35, 4.759, 18.781], [-12.332, 7.282, 26.358], [-14.524, 8.544, 24.647], [-14.516, 11.068, 20.51], [-12.358, 9.797, 22.58], [-14.519, 8.535, 18.784], [-14.525, 11.086, 26.348], [-16.702, 12.338, 24.625], [-16.705, 14.881, 20.506], [-14.528, 13.604, 22.542], [-16.699, 12.36, 18.796], [-16.705, 14.87, 26.333], [-10.16, 8.537, 24.626], [-10.177, 11.057, 20.528], [-7.978, 9.803, 22.565], [-10.164, 8.503, 18.817], [-10.162, 11.07, 26.333], [-12.344, 12.331, 24.62], [-12.342, 14.857, 20.479], [-10.169, 13.591, 22.547], [-12.355, 12.31, 18.766], [-12.342, 14.858, 26.329], [-14.523, 16.122, 24.616], [-14.523, 18.636, 20.496], [-12.329, 17.375, 22.536], [-14.525, 16.135, 18.749], [-14.512, 18.638, 26.338], [-7.976, 12.338, 24.622], [-7.981, 14.871, 20.515], [-5.788, 13.613, 22.58], [-8.006, 12.323, 18.817], [-7.981, 14.852, 26.343], [-10.152, 16.12, 24.619], [-10.132, 18.636, 20.509], [-7.955, 17.376, 22.578], [-10.146, 16.115, 18.759], [-10.152, 18.635, 26.336], [-12.335, 19.897, 24.619], [-12.335, 22.409, 20.543], [-10.134, 21.156, 22.565], [-12.301, 19.894, 18.788], [-12.332, 22.423, 26.329], [-3.595, 12.346, 24.625], [-3.61, 14.879, 20.527], [-1.404, 13.616, 22.561], [-3.623, 12.377, 18.806], [-3.592, 14.858, 26.354], [-5.782, 16.127, 24.642], [-5.767, 18.65, 20.525], [-3.597, 17.387, 22.61], [-5.794, 16.137, 18.787], [-5.784, 18.645, 26.365], [-7.955, 19.904, 24.632], [-7.935, 22.436, 20.546], [-5.768, 21.166, 22.591], [-7.922, 19.917, 18.799], [-7.962, 22.437, 26.336], [-10.148, 23.692, 24.619], [-10.164, 26.236, 20.548], [-7.958, 24.974, 22.562], [-10.133, 23.698, 18.85], [-10.156, 26.22, 26.329], [-3.263, 11.312, 15.331], [-6.022, 8.522, 15.278], [-2.215, 7.534, 15.344], [-8.768, 5.732, 15.339], [-4.952, 4.744, 15.349], [-1.097, 3.779, 15.385], [-11.475, 2.844, 15.39], [-7.652, 1.918, 15.406], [-3.786, 0.948, 15.384], [0.041, -0.014, 15.372], [-10.382, -0.974, 15.401], [-6.505, -1.878, 15.388], [-2.667, -2.845, 15.316], [-9.282, -4.728, 15.386], [-5.431, -5.632, 15.321], [-8.188, -8.484, 15.377], [-3.816, 9.13, 13.867], [-6.574, 6.306, 13.872], [-2.745, 5.336, 13.908], [-9.287, 3.482, 13.939], [-5.463, 2.51, 13.94], [-1.613, 1.567, 13.929], [-11.995, 0.626, 13.934], [-8.187, -0.309, 13.972], [-4.34, -1.254, 13.917], [-4.868, 12.936, 13.886], [-10.934, -3.162, 13.936], [-7.103, -4.067, 13.922], [-7.635, 10.118, 13.847], [-9.841, -6.927, 13.932], [-10.39, 7.297, 13.894], [-13.087, 4.433, 13.931], [-12.546, -1.574, 12.516], [-4.372, 6.913, 12.488], [-11.488, -5.367, 12.527], [-7.102, 4.075, 12.519], [-3.275, 3.118, 12.527], [-10.363, -9.143, 12.531], [-9.809, 1.267, 12.55], [-6.009, 0.306, 12.546], [-2.15, -0.631, 12.511], [-13.604, 2.225, 12.517], [-8.756, -2.497, 12.545], [-4.925, -3.442, 12.497], [-5.432, 10.737, 12.471], [-7.671, -6.27, 12.518], [-8.205, 7.9, 12.477], [-10.911, 5.069, 12.523], [-3.279, 11.359, 9.966], [-6.012, 8.519, 9.966], [-2.186, 7.573, 9.966], [-8.744, 5.68, 9.966], [-4.919, 4.733, 9.966], [-1.093, 3.786, 9.966], [-11.477, 2.84, 9.966], [-7.651, 1.893, 9.966], [-3.826, 0.947, 9.966], [0.0, 0.0, 9.966], [-10.384, -0.947, 9.966], [-6.558, -1.893, 9.966], [-2.732, -2.84, 9.966], [-9.291, -4.733, 9.966], [-5.465, -5.68, 9.966], [-8.198, -8.519, 9.966], [-3.826, 9.15, 8.568], [-6.558, 6.31, 8.568], [-2.732, 5.364, 8.568], [-9.291, 3.471, 8.568], [-5.465, 2.524, 8.568], [-1.64, 1.578, 8.568], [-12.023, 0.631, 8.568], [-8.198, -0.316, 8.568], [-4.372, -1.262, 8.568], [-4.919, 12.937, 8.568], [-10.93, -3.155, 8.568], [-7.105, -4.102, 8.568], [-7.651, 10.097, 8.568], [-9.837, -6.942, 8.568], [-10.384, 7.257, 8.568], [-13.116, 4.417, 8.568], [-12.57, -1.578, 7.121], [-4.372, 6.942, 7.121], [-11.477, -5.364, 7.121], [-7.105, 4.102, 7.121], [-3.279, 3.155, 7.121], [-10.384, -9.15, 7.121], [-9.837, 1.262, 7.121], [-6.012, 0.316, 7.121], [-2.186, -0.631, 7.121], [-13.663, 2.209, 7.121], [-8.744, -2.524, 7.121], [-4.919, -3.471, 7.121], [-5.465, 10.728, 7.121], [-7.651, -6.31, 7.121], [-8.198, 7.888, 7.121], [-10.93, 5.048, 7.121]]}}], "notes_on_the_results": {"notes": ["in the first cell, the contact's top layer has distorted, by up to 0.08 Å, as in a charge density wave that fits this cell or by the sheet's pull, while the slab's bottom was held flat, so the barriers and the step in the vacuum level include any change that this makes in the contact", "in the second cell, the contact's top layer has distorted, by up to 0.09 Å, as in a charge density wave that fits this cell or by the sheet's pull, while the slab's bottom was held flat, so the barriers and the step in the vacuum level include any change that this makes in the contact", "a negative electron barrier means that there is none, and its size is overstated, by up to 0.79 eV, since in the slab's own method, which has no spin–orbit coupling, that band begins to fill so much later"]}, "run_times": ["starting structure from the learned potential PET-MAD, 2 runs (138 to 161 atoms): 38 to 113 s each on 16 vCPUs (AMD EPYC).", "r²SCAN+rVV10 relaxation in our DFT code, 2 runs (138 to 161 atoms): 2,491 to 4,100 s each on 60 vCPUs (AMD EPYC, Intel Xeon).", "r²SCAN+rVV10 single point in our DFT code, 2 runs (138 to 161 atoms): 381 to 515 s each on 60 vCPUs (AMD EPYC).", "r²SCAN+rVV10 single points on the whole and its two parts in our DFT code, 2 runs (138 to 161 atoms): 412 to 588 s each on 60 vCPUs (AMD EPYC, Intel Xeon).", "HSE06 run on the free sheet of Bi₂Te₃ for its spin–orbit shifts, without the coupling, started from r²SCAN, in our DFT code (5 atoms): 61 s on 16 vCPUs (Intel Xeon).", "HSE06 run on the free sheet of Bi₂Te₃ for its spin–orbit shifts, with the coupling, started from r²SCAN, in our DFT code (5 atoms): 1,877 s on 16 vCPUs (Intel Xeon)."]}